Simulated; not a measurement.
{"formula": "PrB4", "space_group": "P4/mbm", "property": "Bader charges", "method": {"name": "r²SCAN, with Bader's analysis of the density", "program": "our DFT code", "known_error": "In our tests on ten compounds of lanthanides with 4f in the core, our DFT code's charge on the lanthanide was 0.03 to 0.08 e higher than VASP's, and no other element's differed by more."}, "notes": ["A Bader charge is not an oxidation state: in a salt it's usually smaller, and in an alloy it also counts how the atoms share the space.", "Our own script averages the atoms' charges, and gives any maximum of the density on a bond between two like atoms of a non-metal or metalloid to those atoms.", "Electrons between the atoms, as in an electride, count as an atom's unless the density has a maximum there.", "The remaining notes are on the crystal's structure and ground state.", "Pr is calculated as trivalent, with its 4f electrons held in the core, so their moment and levels are left out. Its PAW file is pslibrary's, regenerated with an added f projector that was set by agreement with VASP."], "structure": {"cell": {"a": 7.276, "c": 4.148}, "sites": [["Pr", "4g", 0.1823, 0.6823, 0], ["B", "4e", 0, 0, 0.2057], ["B", "4h", 0.4114, 0.9114, 0.5], ["B", "8j", 0.0388, 0.1732, 0.5]], "relaxed_in": "r²SCAN", "starting_structure": "a calculated one from the Materials Project"}, "values": {"mean_charges_e": {"Pr": 1.64, "B": -0.41}, "mean_basin_volumes_Å3": {"Pr": 18.1, "B": 9.2}}, "ground_state": {"method": "r²SCAN", "program": "our DFT code", "energy_above_hull_meV_per_atom": 0, "magnetic_order_without_4f_moments": "none"}, "run_times": {"this_property": ["Our DFT code, r²SCAN single point with Bader charges (20 atoms, 384 k-points): 53 s on 4 vCPUs (AMD EPYC)."]}}